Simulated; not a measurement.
{"reaction": "WOCl4 + SiH4 → W(O)HCl3 + SiH3Cl", "what": "Exchange of Cl in tetrachlorooxotungsten with SiH4, giving the hydride and SiH3–Cl, in the gas", "about": "Each species is calculated as one uncharged molecule in vacuum, in its lowest form found, whatever its form in a real solid, liquid or vapour. Molecules are chosen to fill series, and some have never been made.", "series": ["Exchange of X in W(O)X4 with SiH4, giving the hydride and SiH3–X, in the gas", "Exchange of Cl in WOCl4 with a co-reactant, in the gas"], "method": {"program": "The DFT code, in Gaussian basis sets, with all electrons and scalar relativity (X2C).", "structures": "Shapes, conformers and spins were searched with the learned potential OrbMol-v2. The lowest few of each spin were then relaxed in PBE0-D3(BJ), which also gave the harmonic vibrations. That used x2c-TZVPPall on C and H, and the energies' basis on other atoms.", "energies": "Single points on those structures, each with a search for lower electronic states, in x2c-TZVPPall (quadruple zeta from K on) with added diffuse functions, and with no counterpoise correction. Open shells are unrestricted, and so is a singlet where that lowers it. Each species has the spin that is lowest in ωB97M-V, which is the main method. ωB97M(2) is a double hybrid.", "CCSD(T)": "On restricted Hartree–Fock orbitals, in x2c-TZVPPall, plus MP2's change on going to x2c-QZVPPall with added diffuse functions. Hf to Hg instead have cc-pwCVTZ-PP and cc-pwCVQZ-PP, with core potentials. The valence is correlated, with any shells just under it, and the rest is frozen. It isn't extrapolated to a complete basis.", "thermal_terms": "An ideal gas at 1 bar, of rigid rotors with PBE0-D3(BJ)'s unscaled harmonic vibrations. The entropy of modes under about 100 cm⁻¹ is damped by Grimme's formula. Only one conformer counts, so entropies and free energies of floppy molecules are rough. All the methods share these terms, and the spin–orbit shift.", "charges_and_bond_orders": "Intrinsic charges and spin populations come from the DFT code's own form of intrinsic atomic orbitals, and bond orders are Wiberg–Mayer indices in similar orbitals.", "spin_orbit_coupling": "Its shift is that of self-consistent two-component PBE0, in a triple-zeta basis with spin–orbit core potentials on heavy atoms. A light degenerate radical has its first-order lowering instead, and a free F, Cl or Br atom has its hydride's shift plus that lowering (an atom's from the DFT code's built-in PBE atom)."}, "check_against_measurements": "This reaction counts as unchecked, as the check had too few cases like it. On 30 measured exchange enthalpies (nearly all the mean, per ligand, of replacing all of a centre's halides, methyls or hydrides with HF or water), ωB97M-V is off by a mean of 5 kJ/mol (11%), and passes the marks that were set beforehand.", "check_of_the_search": "Of 139 random reactions that were searched again, with 2.5 times the effort and other random starts, 0 of 263 species and 2 of 32 saddles came out over 4 kJ/mol lower. The largest fall in a barrier was 41 kJ/mol (13%). The reaction enthalpies moved by a mean of 0.1 kJ/mol (0.04%). That leaves out 1 whose repeat hadn't ended.", "products_less_reactants": {"enthalpy_at_298_K_kJ_per_mol": {"ωB97M-V": -15.8, "PBE0-D3(BJ)": -8.0, "r²SCAN-D4": 0.0, "ωB97M(2)": -5.7, "CCSD(T)": -8.9}, "agreement": "The 5 values leave its sign open, as at least one is within 4 kJ/mol of zero. They span 16 kJ/mol, or 100% of ωB97M-V's.", "its_parts_kJ_per_mol": {"ωB97M-V electronic energy": -17.3, "spin–orbit shift": -0.5, "PBE0-D3(BJ) zero-point energy": 4.6, "heating to 298 K": -2.5}, "PBE0-D3(BJ)_entropy_at_298_K_J_per_mol_K": 32, "ωB97M-V_Gibbs_energy_at_1_bar_kJ_per_mol": {"298 K": -25, "500 K": -32, "700 K": -39}, "D3(BJ)_dispersion's_part_of_PBE0's_value_kJ_per_mol": 3.5}, "barrier": {"path": "One step, in the reactant's spin, in which one molecule of silane passes a hydrogen to the centre and takes the ligand, through a four-membered ring. No other mechanism was searched, and one may be faster.", "search": "It's the lowest found in 16 tries with the learned potential OrbMol-v2, refined in PBE0-D3(BJ). It was followed downhill to both sides in PBE0-D3(BJ) too.", "check_against_measurements": "This kind of step is unchecked, as the check had no such case. A check on 9 measured activation energies (of β-hydride elimination from alkyls of B, Al and Ga, and of the decay of SiH4, Si2H6 and GeH4) missed its marks, as only 5 gave a saddle in PBE0. With ωB97M-V added for such saddles, 9 of the same cases give one, and ωB97M-V is off by a mean of 10 kJ/mol (6.3%), and most on Si2H6, whose saddle lies under its products. Its changes between like molecules are 83% off, and too few are clear for a verdict.", "from_the_separate_reactants_to_the_saddle_without_tunnelling": {"enthalpy_at_298_K_kJ_per_mol": {"ωB97M-V": 79.4, "PBE0-D3(BJ)": 74.3, "r²SCAN-D4": 82.3, "ωB97M(2)": 77.8, "CCSD(T)": 79.7}, "agreement": "The 5 values agree on its sign. They span 8 kJ/mol, or 10% of ωB97M-V's.", "its_parts_kJ_per_mol": {"ωB97M-V electronic energy": 75.2, "spin–orbit shift": 0.4, "PBE0-D3(BJ) zero-point energy": 7.0, "heating to 298 K": -3.2}, "PBE0-D3(BJ)_entropy_at_298_K_J_per_mol_K": -136, "ωB97M-V_Gibbs_energy_at_1_bar_kJ_per_mol": {"298 K": 120, "500 K": 149, "700 K": 177}, "D3(BJ)_dispersion's_part_of_PBE0's_value_kJ_per_mol": -18.5}, "saddle_in_PBE0-D3(BJ)": {"imaginary_wavenumber_cm⁻¹": 202, "breaking": [{"bond": "Si–H", "length_Å": 1.666, "order": 0.44}, {"bond": "W–Cl", "length_Å": 2.583, "order": 0.36}], "forming": [{"bond": "W–H", "length_Å": 1.817, "order": 0.35}, {"bond": "Cl–Si", "length_Å": 2.464, "order": 0.34}], "moving_hydrogen's_intrinsic_charge_e": -0.19, "centre's_intrinsic_charge_e": 1.47, "atoms_Å": "W 0.000 0.000 0.000; O -0.530 -1.540 0.389; Cl -2.081 0.919 -0.040; Cl 0.431 -0.093 -2.205; Cl 2.127 -0.355 0.796; Cl 0.752 2.471 -0.033; Si 0.593 1.973 2.375; H -0.160 0.656 1.687; H 0.534 1.063 3.562; H -0.510 2.943 2.488; H 1.973 2.490 2.392"}}, "rates": {"method": "Transition-state theory for this one path, with no tunnelling or recrossing, for a free precursor molecule in 100 Pa of the co-reactant. It's capped where the step or its reverse would outrun the collisions of hard spheres 5 Å across. It's the forward rate alone, in the high-pressure limit, so a small molecule at a reactor's pressure can be far slower, and a surface far faster. The rates aren't checked against measurements, and an error of 10 kJ/mol changes one 8-fold at 300 °C. The methods share their entropies, whose error can be tenfold too, and isn't in the spread.", "200 °C": {"log10_of_the_rate_per_s": {"ωB97M-V": -6.0, "PBE0-D3(BJ)": -5.4, "r²SCAN-D4": -6.3, "ωB97M(2)": -5.8, "CCSD(T)": -6.0}, "spread_across_methods_in_powers_of_ten": 0.9, "in_ωB97M-V": {"set_by": "the saddle", "ΔH_kJ_per_mol": 80, "log10_of_the_prefactor_of_exp(−ΔH/RT)_per_s": 2.8}}, "300 °C": {"log10_of_the_rate_per_s": {"ωB97M-V": -4.4, "PBE0-D3(BJ)": -4.0, "r²SCAN-D4": -4.7, "ωB97M(2)": -4.3, "CCSD(T)": -4.4}, "spread_across_methods_in_powers_of_ten": 0.7, "in_ωB97M-V": {"set_by": "the saddle", "ΔH_kJ_per_mol": 80, "log10_of_the_prefactor_of_exp(−ΔH/RT)_per_s": 2.9}}, "400 °C": {"log10_of_the_rate_per_s": {"ωB97M-V": -3.3, "PBE0-D3(BJ)": -2.9, "r²SCAN-D4": -3.5, "ωB97M(2)": -3.2, "CCSD(T)": -3.3}, "spread_across_methods_in_powers_of_ten": 0.6, "in_ωB97M-V": {"set_by": "the saddle", "ΔH_kJ_per_mol": 81, "log10_of_the_prefactor_of_exp(−ΔH/RT)_per_s": 3.0}}}, "species": [{"species": "WOCl4", "name": "tetrachlorooxotungsten", "formula": "Cl4OW", "spin": "singlet", "starts_relaxed": {"by the learned potential": 16, "by DFT, until clearly higher": 3}, "in_PBE0-D3(BJ)": {"bonds_to_the_centre": [{"ligand": "O", "count": 1, "distances_Å": {"W–O": 1.662}, "bond_order": 1.98, "relaxed_force_constant_N_per_m": 1019, "ligand's_intrinsic_charge_e": -0.4}, {"ligand": "Cl", "count": 4, "distances_Å": {"W–Cl": 2.281}, "bond_order": 0.89, "relaxed_force_constant_N_per_m": 235, "ligand's_intrinsic_charge_e": -0.28}], "angles_degrees": {"Cl–W–Cl": [87, 152], "Cl–W–O": [104]}, "centre's_charge_e": {"intrinsic": 1.54, "Bader": 2.67}, "dipole_moment_D": 0.58, "highest_filled_level_eV": -8.94, "orbital_gap_eV": 4.01, "zero_point_energy_kJ_per_mol": 23.2, "entropy_at_298_K_J_per_mol_K": 383, "strongest_harmonic_infrared_bands_[cm⁻¹,km/mol]": [[154, 31], [264, 3], [391, 299], [411, 6], [1092, 89]], "atoms_Å": "W 0.000 0.000 0.000; O -0.677 -0.722 1.335; Cl -1.793 0.533 -1.306; Cl 0.365 -1.734 -1.436; Cl 2.242 -0.050 0.422; Cl 0.086 2.213 0.551"}}, {"species": "SiH4", "name": "silane", "formula": "H4Si", "smiles": "[SiH4]", "spin": "singlet"}, {"species": "W(O)HCl3", "name": "trichlorohydridooxotungsten", "formula": "HCl3OW", "spin": "singlet", "starts_relaxed": {"by the learned potential": 16, "by DFT, until clearly higher": 3}, "in_PBE0-D3(BJ)": {"bonds_to_the_centre": [{"ligand": "O", "count": 1, "distances_Å": {"W–O": 1.667}, "bond_order": 1.96, "relaxed_force_constant_N_per_m": 998, "ligand's_intrinsic_charge_e": -0.44}, {"ligand": "H", "count": 1, "distances_Å": {"W–H": 1.689}, "bond_order": 0.76, "relaxed_force_constant_N_per_m": 247, "ligand's_intrinsic_charge_e": -0.15}, {"ligand": "Cl", "count": 2, "distances_Å": {"W–Cl": 2.264}, "bond_order": 0.94, "relaxed_force_constant_N_per_m": 257, "ligand's_intrinsic_charge_e": -0.26}, {"ligand": "Cl", "count": 1, "distances_Å": {"W–Cl": 2.279}, "bond_order": 0.86, "relaxed_force_constant_N_per_m": 250, "ligand's_intrinsic_charge_e": -0.32}], "angles_degrees": {"Cl–W–Cl": [94, 147], "Cl–W–H": [76, 137], "Cl–W–O": [102, 117], "H–W–O": [106]}, "centre's_charge_e": {"intrinsic": 1.45, "Bader": 2.52}, "dipole_moment_D": 0.76, "highest_filled_level_eV": -8.77, "orbital_gap_eV": 4.42, "zero_point_energy_kJ_per_mol": 40.6, "entropy_at_298_K_J_per_mol_K": 369, "strongest_harmonic_infrared_bands_[cm⁻¹,km/mol]": [[363, 55], [392, 161], [951, 18], [1088, 107], [2076, 52]], "atoms_Å": "W 0.000 0.000 0.000; O -0.080 0.072 1.664; H 1.247 -1.083 -0.350; Cl -1.084 -1.934 -0.454; Cl 1.759 1.348 -0.461; Cl -1.479 1.279 -1.170"}}, {"species": "SiH3Cl", "name": "chlorosilane", "formula": "H3ClSi", "spin": "singlet", "starts_relaxed": {"by the learned potential": 16, "by DFT, until clearly higher": 3}, "in_PBE0-D3(BJ)": {"bonds_to_the_centre": [{"ligand": "H", "count": 3, "distances_Å": {"Si–H": 1.48}, "bond_order": 0.94, "relaxed_force_constant_N_per_m": 290, "ligand's_intrinsic_charge_e": -0.12}, {"ligand": "Cl", "count": 1, "distances_Å": {"Si–Cl": 2.055}, "bond_order": 0.91, "relaxed_force_constant_N_per_m": 284, "ligand's_intrinsic_charge_e": -0.34}], "angles_degrees": {"Cl–Si–H": [108], "H–Si–H": [110]}, "centre's_charge_e": {"intrinsic": 0.7, "Bader": 2.76}, "dipole_moment_D": 1.29, "highest_filled_level_eV": -9.04, "orbital_gap_eV": 8.58, "zero_point_energy_kJ_per_mol": 68.4, "entropy_at_298_K_J_per_mol_K": 251, "strongest_harmonic_infrared_bands_[cm⁻¹,km/mol]": [[548, 68], [654, 44], [940, 341], [2242, 52], [2255, 182]], "atoms_Å": "Si 0.000 0.000 0.000; H 1.077 -0.801 -0.624; H 0.398 1.422 0.091; H -0.330 -0.532 1.341; Cl -1.676 -0.131 -1.182"}}], "run_times": ["search over shapes, conformers and spins, with the learned potential OrbMol-v2, 4 runs (5 to 6 atoms): 10 to 18 s each on 4 vCPUs (AMD EPYC).", "PBE0-D3(BJ) relaxations and vibrations, in the DFT code, 4 runs (5 to 6 atoms): 10 to 598 s each on 4 vCPUs (AMD EPYC).", "single points in four functionals, with PBE0's charges and bond orders, in the DFT code, 4 runs (5 to 6 atoms): 12 to 90 s each on 4 vCPUs (AMD EPYC).", "PBE0 single points without and with spin–orbit coupling, in the DFT code, 5 runs (5 to 11 atoms): 2 to 17 s each on 4 vCPUs (AMD EPYC).", "CCSD(T) in a triple-zeta basis, and MP2 in a quadruple-zeta one, in the DFT code, 3 runs (6 to 11 atoms): 27 to 235 s each on 16 vCPUs (AMD EPYC).", "CCSD(T) in a triple-zeta basis, and MP2 in a quadruple-zeta one, in the DFT code, 2 runs (5 atoms): 5 to 6 s each on 4 vCPUs (AMD EPYC).", "search for the saddle point, with the learned potential OrbMol-v2 (11 atoms): 161 s on 4 vCPUs (AMD EPYC).", "PBE0-D3(BJ) saddle search and vibrations, in the DFT code (11 atoms): 593 s on 8 vCPUs (AMD EPYC).", "single points in four functionals, with PBE0's charges and bond orders, in the DFT code (11 atoms): 79 s on 8 vCPUs (AMD EPYC)."]}